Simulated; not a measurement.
{"formula": "ZrSe2", "space_group": "P6_3/mmc", "property": "band gap", "method": {"name": "HSE06, without phonons or spin–orbit coupling, but for the values that name the coupling", "program": "dft", "known_error": "In our tests on 27 semiconductors to which it gave under 1 eV, HSE06 missed the measured gap by 0.2 eV on average."}, "notes": ["HSE06's band edges were sought on its k-mesh, at points where the ground state's bands lie at or near their edges, and where its own levels pointed to a narrower gap. So a place that symmetry doesn't fix is usually taken from those bands, and is only rough.", "In our tests on 16 gaps under 4 eV, HSE06 with the coupling was 0.2 eV narrower than measured on average, and it can be 1 eV narrower in an ionic crystal.", "Coordinates of k are in the reciprocal axes of the conventional cell."], "structure": {"cell": {"a": 3.737, "c": 25.213}, "sites": [["Zr", "2a", 0, 0, 0], ["Zr", "2b", 0, 0, 0.25], ["Se", "4f", "1/3", "2/3", 0.0631], ["Se", "4f", "1/3", "2/3", 0.684]], "relaxed_in": "r²SCAN+rVV10", "starting_structure": "a calculated one from the Alexandria database"}, "values": {"band_gap_eV": 0.53, "gap_type": "indirect", "valence_top_at": "Γ", "conduction_bottom_at": "near k = (0.43, 0, 0)", "least_direct_gap_eV": 1.41, "least_direct_gap_at": "near k = (0.33, 0, 0)", "band_gap_with_spin_orbit_eV": 0.47}, "measured": ["Measured on ZrSe2 (P-3m1): band gap 1.12 eV (single crystal, optical absorption).", "Measured on ZrSe2 (1T, P-3m1): band gap 1.1 eV.", "Measured on ZrSe2 (C6 (CdI2 type), P-3m1): optical gap 1.2 eV (298 K).", "Measured on ZrSe2 (P-3m1): smallest direct gap 1.61 eV."], "ground_state": {"method": "r²SCAN+rVV10", "program": "dft", "energy_above_hull_meV_per_atom": 86, "band_gap_eV": 0.17, "magnetic_order": "none"}, "notes_on_the_results": {"notes": ["The gap with spin–orbit coupling is HSE06's, less the 0.06 eV that the coupling takes from the gap in r²SCAN on this structure.", "The remaining notes are on the crystal's structure and ground state.", "The crystal lies 86 meV per atom above another structure of this formula, one from the Materials Project in space group P-3m1."]}, "run_times": {"this_property": ["HSE06 single point with band energies (12 atoms, 98 k-points, bands at 4 k-points): 60 s on 16 vCPUs (Intel Xeon).", "r²SCAN single point, 2 runs (12 atoms): 7 s (36 k-points) and 9 s (200 k-points) on 4 vCPUs.", "r²SCAN single point with band energies (12 atoms, 162 k-points, bands at 67 k-points): 12 s on 16 vCPUs (Intel Xeon).", "r²SCAN single point with band energies, 2 runs (12 atoms, 162 k-points): 20 s (bands at 20 k-points) and 21 s (bands at 23 k-points) on 4 vCPUs (Intel Xeon).", "r²SCAN+SOC single point with band energies (12 atoms, 98 k-points, with a search for the band edges over many further k-points): 15 s on 16 vCPUs (AMD EPYC).", "Together these used 27 vCPU-minutes.", "Of these, the runs added for a study of the band edges with spin–orbit coupling (methods run: r²SCAN, r²SCAN+SOC) used 11 vCPU-minutes.", "A calculation may also rest on runs that weren't added for it."]}}